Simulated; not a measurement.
{"subject": "MgZnO₂ with Ge on 6.25% of the Zn sites (1.3×10²¹ cm⁻³)", "series": ["Dopants on 6.25% of the Zn sites of MgZnO₂ (1.3×10²¹ cm⁻³)", "Ge on Zn in MgZnO₂"], "host": {"name": "MgZnO₂", "space_group": "Pmc2_1", "conventional_vectors_ang": {"a": [-3.265, 0.0, 0.0], "b": [0.0, 5.614, 0.0], "c": [0.0, 0.0, -5.153]}, "about": "Its lattice was relaxed beforehand in our DFT code, with r²SCAN. It's an ordered model of an alloy whose real crystals are usually disordered.", "conduction_edge_at": "Γ", "valence_edge_at": "Γ"}, "cell": {"about": "One neutral dopant in a periodic cell with the undoped lattice, so the dopants form an ordered array, all of them substitutional, with no pairs, clusters or compensating defects. It doesn't show whether so much can be dissolved, or how much of it would be active in a real sample. In particular, one neutral dopant can't form a negative DX centre by taking another's electron.", "formula": "Mg16Zn15O32Ge", "nearest_dopants_apart_ang": 10.0, "vectors_ang": [[6.529, 5.614, 5.153], [-6.529, -5.614, 5.153], [6.529, -5.614, -5.153]]}, "structure": {"method": "r²SCAN in VASP 6.6.1 (our patched build), on a k-mesh of 3×3×3, through Γ, with our own optimiser. PBEsol first relaxed 6 starts with no symmetry in a cell of 64 atoms: the dopant on its site, with its neighbours moved out or in, with a bond broken in either of two ways, and shaken. r²SCAN then relaxed the lowest few there, each with the symmetry that it nearly had, and the best once more with no symmetry and a bond stretched. That search was repeated in a cell of 32 atoms, where free electrons cost more, and its best form, if new, was tried too. A form with less symmetry is taken only if it's lower by about 0.03 eV. In r²SCAN, a dopant whose valence differs from the replaced atom's began with a moment, and unless one is given lost it, or was lower without it. A hybrid's own relaxation, which wasn't run, might trap a carrier that this leaves free. This form came from a start that we added for this case, in this cell. ", "known_error": "The search can miss a lower form for a dopant with two or more spare electrons. ", "site": "Zn site, beside 4 O", "point_group": "m", "keeps_the_site's_symmetry": true, "dopant's_move_ang": 0.07, "bonds_ang": ["O 1.932", "O 1.947", "O 1.947", "O 2.807"], "the_replaced_atom's_bonds_ang": ["O 1.972", "O 1.983", "O 1.983", "O 1.991"], "atoms_near_the_dopant_ang": ["Ge 0.000 0.000 0.000", "O 0.000 1.779 0.755", "O -1.529 -0.872 0.832", "O 1.529 -0.872 0.832", "O 0.000 0.036 -2.807", "Mg -1.620 -2.759 0.099", "Mg 1.620 -2.759 0.099", "Zn 3.214 0.014 0.076", "Zn -3.214 0.014 0.076", "Mg -1.616 2.807 0.100", "Mg 1.616 2.807 0.100", "Zn 0.000 1.944 -2.624", "Mg -1.658 -0.909 -2.669", "Mg 1.658 -0.909 -2.669", "Zn 0.000 1.882 2.798", "O 0.000 0.026 3.383", "Mg -1.629 -0.884 2.843", "Mg 1.629 -0.884 2.843", "O -1.626 -2.717 -1.883", "O 1.626 -2.717 -1.883", "O 0.000 -3.695 0.638", "O 3.228 0.002 -1.916", "O -3.228 0.002 -1.916", "O -1.604 2.855 -1.879", "O 1.604 2.855 -1.878", "O 3.239 1.880 0.649", "O -3.239 1.880 0.649"], "other_forms": [{"energy_over_it_eV": 0.19, "site": "Zn site, beside 4 O", "point_group": "1", "keeps_the_site's_symmetry": false, "dopant's_move_ang": 0.11, "bonds_ang": ["O 1.935", "O 1.939", "O 1.955", "O 2.809"]}, {"energy_over_it_eV": 0.33, "site": "Zn site, beside 4 O", "point_group": "m", "keeps_the_site's_symmetry": true, "dopant's_move_ang": 0.07, "bonds_ang": ["O 2.044", "O 2.056", "O 2.162", "O 2.162"]}], "notes": ["Another site or form lies close, and the other methods might prefer it."]}, "lattice_strain": {"method": "r²SCAN in VASP 6.6.1 (our patched build): the doped cell's stress, less the undoped cell's and corrected for the plane waves' cutoff and the forces left on its atoms, over the host's stiffness. This is the strain that would free the cell, to first order, averaged over the dopant's orientations. It includes the free carriers' own effect. The bands below are at the undoped lattice, and the gap's further change is the undoped host's under this strain, in r²SCAN.", "known_error": "Against measured lattices, for 17 dopants in Si, Ge, diamond, GaAs, GaSb and two oxides, the median error in the strain over the dopants' density was 0.25 Å³, or 9%, with every sign right, which passed our check. In those oxides, Nb's in SrTiO₃ was 1% too large, and Sn's in In₂O₃ 37% too small. It has no layered host.", "mean_linear_strain_percent": 0.223, "by_axis_percent": {"along a": -0.046, "along b": -0.03, "along c": 0.745}, "linear_strain_over_the_dopants'_density_ang3": 1.68, "gap's_further_change_eV": -0.031}, "bands": {"method": "Each method is a self-consistent run in VASP 6.6.1 (our patched build) on the structure above, with a Gaussian smearing of 0.08 eV and no spin–orbit coupling. Our own script unfolds its orbitals by projecting them on the host's Bloch states. A doped cell's band edge is where most of the weight of the host's edge state has gone, so the dopant's own states may lie in the gap beyond it. Where the dopant splits degenerate states, an edge or valley is the mean of those that fold onto one k-point of the cell. Changes are from the same cell with no dopant, and an edge's own shift is against the mean potential at the cores of the host's atoms beyond the dopant's neighbours. A share on an atom is that of the weight within all the atoms' spheres. Carriers count as free where over half of their orbital (or 35%, if that gives a whole number of them) lies on the host's few states nearest the edge, or nearly all on its nearest dozen, and the edge itself holds some. Two filled orbitals that share one such state evenly count as one. The plane waves reach 430 eV, with the PAW files Ge_d_GW, Mg_GW, O_GW and Zn_GW. Levels are from the doped cell's valence edge, and their ranges are over the k-points that were run. The dopant's own are the states with over a quarter of their weight on it, within the energies that were looked at. For these levels, an edge that isn't well defined is taken as the undoped cell's, aligned by the potential at the cores, or, in a cell with no free carriers or partly filled band, as its lowest empty level, if that is higher.", "known_error": "Which of a dopant's carriers are bound, and its own levels, weren't checked against measurements, and one dopant in a cell can't be a mixture of charge states. Mo on 6.25% of In₂O₃'s In sites has no free electrons here in HSE06, though measured Mo-doped films have 2 to 5×10²⁰ cm⁻³. In our tests on F in ZnO and Al in Si, a cutoff of 620 eV with finer grids moved the meta-GGAs' change of gap, Fermi level and mass by at most 1%. For Al in 54 atoms of Si, a finer k-mesh moved HSE06's by 3%, 1% and under 1%. The array's shape matters. For 147 dopants in two shapes of cell, scaled to one concentration, r²SCAN's change of gap differed by a median of 0.012 eV (28% of it), and for one in ten by over 0.04 eV, or more than its own size.", "HSE06, a screened hybrid": {"k_mesh": "2×2×2, shifted off Γ", "spin": "It was run without spin.", "outcome": "It gives no free carriers.", "undoped_gap_eV": 3.844, "conduction_edge": {"note": "It isn't well defined, since the dopant spreads its weight over levels that lie well apart.", "split_between": [{"shift_eV": -2.044, "weight_percent": 24}, {"shift_eV": 0.428, "weight_percent": 73}]}, "valence_edge": {"shift_eV": -0.005, "weight_kept_percent": 82, "on_the_dopant_percent": 0.0, "split_between": [{"shift_eV": -0.243, "weight_percent": 14}, {"shift_eV": 0.053, "weight_percent": 66}]}, "gap_between_the_cell's_filled_and_empty_bands_at_the_k_points_run_eV": 2.288, "conduction_band_at_the_level_that_one_electron_for_each_dopant_would_reach": {"slope_over_the_undoped_band's": 0.92, "with_only_the_seven_nearest_put_down_to_the_array": 0.9, "with_the_array's_own_slowing": 0.73, "weight_kept_percent": 79, "on_the_dopant_percent": 3.7, "mostly_in_its_shell": "p", "on_the_replaced_atom_when_undoped_percent": 1.9}, "impurity_bands_in_the_gap": [{"mean_eV": 0.23, "range_eV": [0.15, 0.32], "filled_percent": 100, "on_the_dopant_percent": 6, "on_its_neighbours_percent": 23, "can_hold_electrons": 2}, {"mean_eV": 1.95, "range_eV": [1.8, 1.99], "filled_percent": 100, "on_the_dopant_percent": 31, "on_its_neighbours_percent": 50, "can_hold_electrons": 2}], "dopant's_own_levels": [{"shell": "s", "lies": "in the gap", "mean_eV": 1.95, "range_eV": [1.94, 1.96], "filled_percent": 100, "on_the_dopant_percent": 31}], "energies_looked_at_eV": [-1.1, 7.8]}, "r²SCAN, a meta-GGA": {"k_mesh": "3×3×3, through Γ", "spin": "It was run without spin.", "outcome": "It gives no free carriers.", "undoped_gap_eV": 2.658, "conduction_edge": {"note": "It isn't well defined, since the dopant spreads its weight over levels that lie well apart.", "split_between": [{"shift_eV": -1.313, "weight_percent": 30}, {"shift_eV": 0.469, "weight_percent": 66}]}, "valence_edge": {"shift_eV": -0.001, "weight_kept_percent": 81, "on_the_dopant_percent": 0.0, "split_between": [{"shift_eV": -0.231, "weight_percent": 13}, {"shift_eV": 0.049, "weight_percent": 67}]}, "gap_between_the_cell's_filled_and_empty_bands_at_the_k_points_run_eV": 1.562, "conduction_band_at_the_level_that_one_electron_for_each_dopant_would_reach": {"slope_over_the_undoped_band's": 0.93, "with_only_the_seven_nearest_put_down_to_the_array": 0.9, "with_the_array's_own_slowing": 0.73, "weight_kept_percent": 78, "on_the_dopant_percent": 3.7, "mostly_in_its_shell": "p", "on_the_replaced_atom_when_undoped_percent": 1.9}, "impurity_bands_in_the_gap": [{"mean_eV": 0.17, "range_eV": [0.07, 0.23], "filled_percent": 100, "on_the_dopant_percent": 7, "on_its_neighbours_percent": 20, "can_hold_electrons": 2}, {"mean_eV": 1.52, "range_eV": [1.35, 1.57], "filled_percent": 100, "on_the_dopant_percent": 25, "on_its_neighbours_percent": 50, "can_hold_electrons": 2}], "energies_looked_at_eV": [-1.1, 6.6]}, "TASK, a meta-GGA made for band gaps": {"k_mesh": "3×3×3, through Γ", "spin": "It was run without spin.", "outcome": "It gives no free carriers.", "undoped_gap_eV": 3.779, "conduction_edge": {"note": "It isn't well defined, since the dopant spreads its weight over levels that lie well apart.", "split_between": [{"shift_eV": -2.19, "weight_percent": 18}, {"shift_eV": 0.36, "weight_percent": 77}]}, "valence_edge": {"shift_eV": 0.008, "weight_kept_percent": 80, "on_the_dopant_percent": 0.0, "split_between": [{"shift_eV": -0.235, "weight_percent": 16}, {"shift_eV": 0.071, "weight_percent": 63}]}, "gap_between_the_cell's_filled_and_empty_bands_at_the_k_points_run_eV": 2.424, "conduction_band_at_the_level_that_one_electron_for_each_dopant_would_reach": {"slope_over_the_undoped_band's": 0.92, "with_only_the_seven_nearest_put_down_to_the_array": 0.9, "with_the_array's_own_slowing": 0.73, "weight_kept_percent": 79, "on_the_dopant_percent": 3.6, "mostly_in_its_shell": "p", "on_the_replaced_atom_when_undoped_percent": 2.1}, "impurity_bands_in_the_gap": [{"mean_eV": 0.23, "range_eV": [0.13, 0.29], "filled_percent": 100, "on_the_dopant_percent": 8, "on_its_neighbours_percent": 21, "can_hold_electrons": 2}, {"mean_eV": 1.67, "range_eV": [1.58, 1.71], "filled_percent": 100, "on_the_dopant_percent": 26, "on_its_neighbours_percent": 51, "can_hold_electrons": 2}], "dopant's_own_levels": [{"shell": "s", "lies": "in the gap", "mean_eV": 1.67, "range_eV": [1.64, 1.71], "filled_percent": 100, "on_the_dopant_percent": 26}], "energies_looked_at_eV": [-1.1, 7.6]}, "LAK, a meta-GGA made for gaps and bonding": {"k_mesh": "3×3×3, through Γ", "spin": "It was run without spin.", "outcome": "It gives no free carriers.", "undoped_gap_eV": 2.852, "conduction_edge": {"note": "It isn't well defined, since the dopant spreads its weight over levels that lie well apart.", "split_between": [{"shift_eV": -1.42, "weight_percent": 29}, {"shift_eV": 0.456, "weight_percent": 68}]}, "valence_edge": {"shift_eV": 0.003, "weight_kept_percent": 80, "on_the_dopant_percent": 0.0, "split_between": [{"shift_eV": -0.218, "weight_percent": 14}, {"shift_eV": 0.055, "weight_percent": 65}]}, "gap_between_the_cell's_filled_and_empty_bands_at_the_k_points_run_eV": 1.671, "conduction_band_at_the_level_that_one_electron_for_each_dopant_would_reach": {"slope_over_the_undoped_band's": 0.93, "with_only_the_seven_nearest_put_down_to_the_array": 0.91, "with_the_array's_own_slowing": 0.74, "weight_kept_percent": 79, "on_the_dopant_percent": 3.7, "mostly_in_its_shell": "p", "on_the_replaced_atom_when_undoped_percent": 2.0}, "impurity_bands_in_the_gap": [{"mean_eV": 0.2, "range_eV": [0.1, 0.25], "filled_percent": 100, "on_the_dopant_percent": 7, "on_its_neighbours_percent": 20, "can_hold_electrons": 2}, {"mean_eV": 1.59, "range_eV": [1.43, 1.63], "filled_percent": 100, "on_the_dopant_percent": 26, "on_its_neighbours_percent": 50, "can_hold_electrons": 2}], "energies_looked_at_eV": [-1.1, 6.8]}, "agreement": "The methods agree on the number of free carriers."}, "run_times": ["PBEsol relaxation of a doped cell in VASP, 12 runs (32 to 64 atoms): 60 to 717 s each on 8 vCPUs (AMD EPYC, Intel Xeon).", "r²SCAN relaxation of a doped cell in VASP, 10 runs (32 to 64 atoms): 499 to 3,362 s each on 32 vCPUs (AMD EPYC, Intel Xeon).", "r²SCAN relaxation of a doped cell in VASP, 2 runs (32 atoms): 1,126 to 1,825 s each on 16 vCPUs (AMD EPYC, Intel Xeon).", "r²SCAN bands of the doped cell in VASP (64 atoms): 528 s on 32 vCPUs (AMD EPYC).", "r²SCAN bands of the undoped cell in VASP (64 atoms): 362 s on 32 vCPUs (Intel Xeon).", "TASK bands of the doped cell in VASP (64 atoms): 478 s on 32 vCPUs (Intel Xeon).", "TASK bands of the undoped cell in VASP (64 atoms): 498 s on 32 vCPUs (AMD EPYC).", "LAK bands of the doped cell in VASP (64 atoms): 447 s on 32 vCPUs (AMD EPYC).", "LAK bands of the undoped cell in VASP (64 atoms): 369 s on 32 vCPUs (AMD EPYC).", "HSE06 bands of the doped cell in VASP (64 atoms): 4,304 s on 32 vCPUs (Intel Xeon).", "HSE06 bands of the undoped cell in VASP (64 atoms): 3,772 s on 32 vCPUs (Intel Xeon).", "r²SCAN stress of the doped cell in VASP (64 atoms): 706 s on 16 vCPUs (Intel Xeon).", "r²SCAN stress of the undoped cell in VASP (64 atoms): 757 s on 16 vCPUs (AMD EPYC)."]}